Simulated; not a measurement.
{"formula": "LaMg4Cu", "space_group": "P-62m", "property": "surface energy and work function", "of": {"face": "(0 0 0 1)", "terminations": ["3 Mg, with LaMgCu at 2.28 Å beneath it as cut", "LaMgCu, with 3 Mg at 2.28 Å beneath it as cut"]}, "method": {"name": "r²SCAN on a slab", "program": "dft", "known_error": "In our r²SCAN tests, work functions were 0.2 eV too low on average and up to 0.7 (37 faces of 16 crystals), and five elements' mean surface energies within 21% of measurement; compounds' are untested."}, "notes": ["The surface stress is rough: in our test on one face of a metal, it went from 0.8 to 1.9 N/m with the mesh and the thickness.", "The slab's two sides differ, so its energy and stress are their means, and any pair of numbers is in the order of the terminations.", "The slab is bare and stoichiometric. A learned potential (PET-OMat) chose its cut and starting positions, from which r²SCAN relaxed it, with its middle held. A reconstruction may have been missed, and no other thickness was tried."], "caution": "The crystal's structure or ground state is in some doubt; see the notes after the results.", "structure": {"cell": {"a": 10.294, "c": 4.562}, "sites": [["La", "3f", 0.4067, 0, 0], ["Mg", "3f", 0.748, 0, 0], ["Mg", "3g", 0.1646, 0, 0.5], ["Mg", "6k", 0.1838, 0.7035, 0.5], ["Cu", "1a", 0, 0, 0], ["Cu", "2c", "1/3", "2/3", 0]], "relaxed_in": "r²SCAN", "starting_structure": "a calculated one from the Materials Project", "slab": {"atoms": 54, "thickness_A": 13.7, "surface_cell": {"a": 10.29, "b": 10.29, "gamma": 120.0}}}, "values": {"mean_surface_energy_J_per_m2": 0.93, "work_function_eV": [3.57, 3.09], "mean_tensile_surface_stress_averaged_over_directions_N_per_m": 0.4, "outer_atoms_move_out_from_slab_middle_A": [{"Mg": -0.12}, {"La": 0.02, "Mg": -0.1, "Cu": -0.25}]}, "ground_state": {"method": "r²SCAN", "program": "dft", "energy_above_hull_meV_per_atom": 11, "magnetic_order": "none"}, "notes_on_the_results": {"notes": ["The cut breaks 16.3 La–Mg (3.38 to 3.58 Å), 13.1 Mg–Mg (3.14 to 3.23 Å) and 9.8 Mg–Cu (2.84 to 2.88 Å) bonds per nm², for the two new faces together.", "The remaining notes are on the crystal's structure and ground state.", "Learned potentials relaxed some other structures of this formula and put them higher, and DFT didn't calculate them, so one may still be lower."]}, "run_times": {"this_property": ["The learned potential PET-OMat, first guess at the structure, which DFT may not use (18 atoms): 7 s on 4 vCPUs (AMD EPYC).", "The learned potential PET-OMat, screening and relaxations of candidate slabs, 3 runs (at most 112 atoms): from 30 s (1 face) to 3.4 min (10 faces) on 16 vCPUs (AMD EPYC), summing to 5.2 min.", "r²SCAN relaxation in a fixed cell, 6 runs (cell with vacuum, 4 steps): from 42 s (54 atoms, 16 k-points) to 3.6 min (72 atoms, 16 k-points) on 16 vCPUs (AMD EPYC), summing to 9.3 min.", "r²SCAN single point, 10 runs: from 28 s (18 atoms, 540 k-points) to 3.2 min (72 atoms, 24 k-points, cell with vacuum) on 16 vCPUs (AMD EPYC), summing to 14 min.", "Together these used 7.7 vCPU-hours.", "These runs were for 6 cuts of its faces together."]}}